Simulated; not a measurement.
{"formula": "Cu7Ag", "space_group": "Pmmm", "property": "surface energy and work function", "of": {"face": "(0 0 1)", "terminations": ["Cu, with Cu at 1.24 Å, Cu at 2.51 Å, Cu at 3.78 Å, Cu at 5.04 Å, Cu at 6.32 Å and Cu at 7.55 Å beneath it as cut", "Ag, with Cu at 1.56 Å beneath it as cut"]}, "method": {"name": "r²SCAN on a slab", "program": "dft", "known_error": "In our r²SCAN tests, work functions were 0.2 eV too low on average and up to 0.7 (37 faces of 16 crystals), and five elements' mean surface energies within 21% of measurement; compounds' are untested."}, "notes": ["The surface stress is rough: in our test on one face of a metal, it went from 0.8 to 1.9 N/m with the mesh and the thickness.", "The cut breaks 54.6 Cu–Ag (2.68 to 2.79 Å) and 10.9 Cu–Cu (3.11 Å) bonds per nm², for the two new faces together.", "The slab's two sides differ, so its energy and stress are their means, and any pair of numbers is in the order of the terminations.", "The slab is bare and stoichiometric. A learned potential (PET-OMat) chose its cut and starting positions, from which r²SCAN relaxed it, with its middle held. A reconstruction may have been missed, and no other thickness was tried."], "values": {"mean_surface_energy_J_per_m2": 1.36, "work_function_eV": [4.41, 4.26], "mean_tensile_surface_stress_averaged_over_directions_N_per_m": 1.8, "outer_atoms_move_out_from_slab_middle_A": [{"Cu": -0.07}, {"Ag": -0.02}]}, "structure": {"cell": {"a": 2.634, "b": 3.479, "c": 10.666}, "sites": [["Cu", "1a", 0, 0, 0], ["Cu", "2q", 0, 0, 0.238], ["Cu", "2t", 0.5, 0.5, 0.1186], ["Cu", "2t", 0.5, 0.5, 0.3541], ["Ag", "1c", 0, 0, 0.5]], "relaxed_in": "r²SCAN", "starting_structure": "a calculated one from the Open Quantum Materials Database", "slab": {"atoms": 8, "thickness_A": 10.7, "surface_cell": {"a": 2.63, "b": 3.48, "gamma": 90.0}}}, "ground_state": {"method": "r²SCAN", "program": "dft", "energy_above_hull_meV_per_atom": 50, "magnetic_order": "none"}, "notes_on_the_results": {"notes": ["Another cut of this face gives 1.4 J/m²."]}, "run_times": {"this_property": ["The learned potential PET-OMat, first guess at the structure, which DFT may not use (8 atoms): 7 s on 4 vCPUs (AMD EPYC).", "The learned potential PET-OMat, screening and relaxations of candidate slabs, 4 runs (at most 112 atoms): from 17 s (1 face) to 2.7 min (14 faces) on 16 vCPUs (AMD EPYC), summing to 4.7 min.", "r²SCAN relaxation in a fixed cell (8 atoms, 154 k-points, cell with vacuum, 4 steps): 17 s on 4 vCPUs (AMD EPYC 9R45).", "r²SCAN single point, 3 runs: from 38 s (8 atoms, 336 k-points, cell with vacuum) to 2.5 min (24 atoms, 126 k-points, cell with vacuum) on 4 vCPUs, summing to 4.2 min.", "r²SCAN single point, 6 runs: from 31 s (8 atoms, 2,100 k-points) to 2.4 min (32 atoms, 105 k-points, cell with vacuum) on 16 vCPUs, summing to 7.8 min.", "r²SCAN single point, 2 runs: 79 s (8 atoms, 2,352 k-points) and 80 s (16 atoms, 1,176 k-points) on 4 vCPUs (Intel Xeon).", "r²SCAN relaxation in a fixed cell, 5 runs (cell with vacuum, 4 steps): from 28 s (16 atoms, 84 k-points) to 1.9 min (32 atoms, 56 k-points) on 16 vCPUs, summing to 5.4 min.", "Together these used 5.3 vCPU-hours.", "These runs were for 6 cuts of its faces together."]}}